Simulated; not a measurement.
{"formula": "MnRh4Ir", "space_group": "Cmmm", "property": "magnetocrystalline anisotropy and orbital moments", "method": {"name": "r²SCAN with spin–orbit coupling, in the projected form, by second variation, summed by tetrahedra", "program": "dft", "known_error": "On 20 ferromagnetic metals in our tests, given their measured structures and orders, it had the measured easy direction for 16 and the anisotropy constant within a factor of two for 10, but another order can reverse its sign. r²SCAN has no unique form for spins that can tilt. On 60 random magnets with small cells, in the DFT code but with smearing, older PAW data and coarser k-meshes, the spin–orbit part in its multicollinear form, which we trust less, differed from the projected form's by a median of 21%, and had the other sign for 6. In the projected form, second variation came within 10% of self-consistent runs for 56 of the 58 of those that had both."}, "notes": ["The anisotropy field is 2K/M, the magnetic hardness is √(K/μ₀M²), and the bound on the energy product is for a coercivity as large as that field.", "With so heavy an element, second variation can be a third off a self-consistent result.", "The anisotropy is for 0 K, and includes the dipolar energy. We haven't tested the orbital moments against measurements.", "An element's sites are numbered as they come in the structure.", "The remaining notes are on the crystal's structure and ground state.", "r²SCAN can give a metal moments that are too large, or that the real one lacks, and can choose the wrong order."], "values": {"anisotropy_constant_MJ_per_m3": 1.51, "anisotropy_energy_meV_per_magnetic_atom": 0.78, "easy_axis": "a", "hard_axis": "c", "direction_is_clear_of_the_k_point_error": true, "anisotropy_field_T": 14, "magnetic_hardness_parameter": 4.99, "bound_on_the_energy_product_kJ_per_m3": 15, "spin_magnetisation_T": 0.28, "orbital_moments_μB": {"spins along a": {"Mn": 0.042, "Rh1": 0.041, "Rh2": 0.046, "Ir": 0.061}, "spins along b": {"Mn": 0.056, "Rh1": 0.031, "Rh2": 0.027, "Ir": 0.134}}}, "structure": {"cell": {"a": 3.799, "b": 11.443, "c": 3.793}, "sites": [["Mn", "2a", 0, 0, 0], ["Rh", "4i", 0, 0.3331, 0], ["Rh", "4j", 0, 0.1653, 0.5], ["Ir", "2c", 0.5, 0, 0.5]], "relaxed_in": "r²SCAN", "starting_structure": "a calculated one from the Alexandria database"}, "ground_state": {"method": "r²SCAN", "program": "dft", "energy_above_hull_meV_per_atom": 14, "magnetic_order": "ferromagnetic"}, "notes_on_the_results": {"notes": ["Spin–orbit coupling is added to the collinear state by second variation. In r²SCAN the spin moments within atomic spheres are Mn 3.55, Rh1 −0.40, Rh2 −0.31, Ir −0.18 μB. The magnetic atoms are taken to be those of Mn.", "The easiest direction is a. Spins along b cost 0.78 meV per magnetic atom more, and along c, the hardest, 1.38. The barrier between the first two is K = 1.51 MJ/m³, to within about 0.11 from the k-points and how they are summed.", "In meV per magnetic atom, the energy along b less that along a is made of +0.65 from spin–orbit coupling in second variation with smearing, +0.08 from removing the smearing and +0.04 from the dipolar fields between the atoms (without a sample's shape). Half the change in each element's spin–orbit energy is Mn +0.06, Rh −0.97, Ir +1.39. That splits what two elements cause together equally between them, and would add up to the first part if second order were exact.", "Orbital moments are means over a site's atoms, projected on orthogonalised (Löwdin) atomic orbitals, in second variation, and positive where parallel to the atom's spin.", "The dipolar part is summed over the spin density of the run without spin–orbit coupling. It leaves out each atom's field on itself, taking an atom to be all the points that lie nearest to it.", "In its projected form, r²SCAN sees the spin density only along the direction that is being tested, so a tilt of the spins away from that direction has no exchange field.", "The finest k-mesh has 16,200 points. The directions' energies are summed on it by tetrahedra, which have no smearing but converge more slowly with the k-mesh. The density, the spin and orbital moments and the elements' shares have a Gaussian smearing of 0.1 eV. The PAW data and the cutoff, of 627 eV, are the defaults of the DFT code."]}, "run_times": {"this_property": ["r²SCAN single point (6 atoms, 600 k-points, spin-polarised): 50 s on 4 vCPUs (Intel Xeon).", "NumPy and SciPy, dipolar sum over the spin density: 4 s on 4 vCPUs (Intel Xeon).", "r²SCAN single point with force-theorem magnetic anisotropy, continued from the converged state, 2 runs (6 atoms, 600 k-points, spin-polarised): 5.2 min (4,800-point k-mesh for the non-self-consistent bands) and 12 min (16,200-point k-mesh for the non-self-consistent bands) on 4 vCPUs (Intel Xeon).", "Together these used 71 vCPU-minutes."]}}